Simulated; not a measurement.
{"formula": "Y2CuInS4", "space_group": "Cmcm", "property": "phonon spectrum", "method": {"name": "harmonic phonons by finite displacements in r²SCAN", "program": "The DFT code for the forces and phonopy 4.13 for the interpolation, with our own scripts for the force constants and sums", "known_error": "In our tests of r²SCAN on insulators without moments, the highest optical frequency at Γ, without any longitudinal shift, was typically 1.3% from the measured one (91 crystals) and the entropy at 298 K 1.2% (62), with nine in ten within about 6 and 4%, but one soft polar mode was 30% too low."}, "notes": ["The force constants are from frozen waves at 6 distinct wavevectors, on a superlattice that is at least 7 Å across.", "The LO–TO splitting is from Born charges and ε∞ found by perturbation theory with r²SCAN.", "The optical frequencies at Γ are without the shift of the longitudinal modes.", "On a superlattice under 10 Å across the displacements may be off by 5% or more, since it has few of the long waves on which they rest.", "The sums over the modes are given whether or not the crystal survives to each temperature, and leave out anharmonicity and thermal expansion.", "An instability between the calculated wavevectors could be missed, as could a weak one to a uniform strain.", "The Debye temperature is that of a Debye spectrum with the same mean frequency, and can lie far from the usual one, which rests on the sound waves.", "The dispersion's lines are in the reciprocal axes of the conventional cell, and run from Γ up to the wave that doubles the primitive cell. A point with * is interpolated, which is least sure for the lowest branches, and can make a real mode imaginary. At ζ = 0 the longitudinal modes have their shift for that direction. On a superlattice under 10 Å across, a low mode with * can be off by half or more, as one was in our test of HfVGe.", "Wavevectors q are in the reciprocal axes of the conventional cell. After ≡ comes the shortest equivalent one.", "The remaining notes are on the crystal's structure and ground state.", "r²SCAN puts Cu's and Ag's filled d levels too high, so such a compound's gap is typically 0.6 to 1.1 eV too narrow, and can close."], "structure": {"cell": {"a": 3.938, "b": 13.496, "c": 13.704}, "sites": [["Y", "8f", 0, 0.3655, 0.0621], ["Cu", "4c", 0, 0.8344, 0.25], ["In", "4c", 0, 0.1043, 0.25], ["S", "4a", 0, 0, 0], ["S", "4c", 0, 0.4297, 0.25], ["S", "8f", 0, 0.2631, 0.6112]], "relaxed_in": "r²SCAN", "starting_structure": "a calculated one from the Alexandria database"}, "values": {"has_imaginary_modes": false, "highest_frequency_cm-1": 341, "optical_frequencies_at_gamma_cm-1": [27, 31, 36, 50, 51, 57, 58, 65, 72, 82, 94, 96, 98, 101, 110, 114, 118, 122, 139, 150, 152, 155, 156, 200, 202, 212, 213, 214, 218, 219, 225, 228, 238, 242, 245, 248, 254, 258, 259, 266, 299, 305, 315, 324, 337], "highest_longitudinal_frequency_at_gamma_cm-1": 341, "frequencies_at_zone_boundary_cm-1": {"q = (1/2, 1/2, 0)": [19, 35, 45, 48, 66, 66, 88, 88, 92, 96, 100, 100, 102, 106, 106, 110, 112, 115, 124, 128, 137, 148, 149, 155, 172, 174, 200, 212, 217, 226, 230, 231, 236, 240, 243, 245, 246, 246, 248, 257, 269, 271, 276, 277, 305, 312, 314, 317], "q = (0, 0, 1/2)": [26, 26, 27, 27, 42, 42, 45, 45, 58, 58, 71, 71, 79, 79, 100, 100, 102, 102, 120, 120, 133, 133, 152, 152, 156, 156, 201, 201, 213, 213, 217, 217, 222, 222, 240, 240, 240, 240, 255, 255, 262, 262, 308, 308, 310, 310, 333, 333], "q = (1/2, 1/2, 1/2)": [28, 28, 47, 47, 66, 66, 82, 82, 98, 98, 104, 104, 106, 106, 113, 113, 113, 113, 116, 116, 142, 142, 154, 154, 173, 173, 204, 204, 227, 227, 230, 230, 233, 233, 244, 244, 247, 247, 254, 254, 262, 262, 288, 288, 302, 302, 317, 317], "q = (1, 0, 0) ≡ (0, 1, 0)": [29, 32, 32, 36, 53, 55, 59, 64, 68, 77, 80, 81, 82, 84, 86, 90, 97, 109, 113, 120, 128, 132, 135, 142, 155, 156, 206, 206, 212, 215, 219, 222, 222, 225, 226, 233, 236, 242, 247, 251, 256, 276, 299, 305, 305, 315, 329, 335], "q = (1, 0, 1/2) ≡ (0, 1, 1/2)": [31, 31, 32, 32, 48, 48, 66, 66, 67, 67, 81, 81, 89, 89, 101, 101, 103, 103, 106, 106, 131, 131, 135, 135, 156, 156, 206, 206, 213, 213, 221, 221, 222, 222, 235, 235, 236, 236, 249, 249, 266, 266, 304, 304, 311, 311, 331, 331]}, "dispersion_cm-1": {"(ζ, 0, 0)": {"ζ = 0": [0, 0, 0, 27, 31, 48, 50, 51, 57, 58, 65, 72, 83, 94, 96, 98, 101, 110, 113, 118, 122, 139, 150, 153, 155, 156, 202, 212, 213, 214, 218, 219, 225, 228, 238, 242, 245, 248, 254, 258, 259, 266, 297, 299, 305, 315, 324, 337], "ζ = 1/2*": [19, 34, 45, 48, 66, 68, 87, 88, 92, 96, 98, 102, 102, 105, 106, 110, 114, 115, 124, 127, 137, 143, 147, 160, 172, 174, 207, 212, 217, 223, 224, 232, 237, 240, 242, 246, 246, 248, 251, 253, 263, 271, 276, 282, 305, 312, 315, 316], "ζ = 1": [29, 32, 32, 36, 53, 55, 59, 64, 68, 77, 80, 81, 82, 84, 86, 90, 97, 109, 113, 120, 128, 132, 135, 142, 155, 156, 206, 206, 212, 215, 219, 222, 222, 225, 226, 233, 236, 242, 247, 251, 256, 276, 299, 305, 305, 315, 329, 335]}, "(0, ζ, 0)": {"ζ = 0": [0, 0, 0, 27, 31, 36, 50, 51, 57, 58, 72, 77, 83, 96, 98, 98, 101, 112, 113, 118, 122, 139, 153, 153, 155, 156, 200, 202, 212, 213, 218, 219, 225, 228, 238, 242, 242, 245, 248, 254, 259, 266, 299, 305, 306, 315, 324, 341], "ζ = 1/2*": [27, 28, 32, 36, 41, 46, 47, 54, 66, 71, 72, 73, 82, 89, 96, 96, 101, 102, 111, 120, 127, 137, 148, 148, 153, 157, 203, 204, 212, 215, 217, 223, 224, 225, 232, 236, 240, 241, 249, 252, 257, 274, 303, 303, 305, 315, 327, 337], "ζ = 1": [29, 32, 32, 36, 53, 55, 59, 64, 68, 77, 80, 81, 82, 84, 86, 90, 97, 109, 113, 120, 128, 132, 135, 142, 155, 156, 206, 206, 212, 215, 219, 222, 222, 225, 226, 233, 236, 242, 247, 251, 256, 276, 299, 305, 305, 315, 329, 335]}, "(0, 0, ζ)": {"ζ = 0": [0, 0, 0, 31, 36, 37, 50, 51, 57, 65, 65, 72, 83, 94, 96, 98, 101, 110, 113, 120, 122, 145, 150, 153, 155, 156, 200, 202, 212, 213, 214, 219, 225, 225, 228, 238, 242, 245, 254, 258, 259, 266, 299, 305, 315, 315, 328, 337], "ζ = 1/4*": [14, 15, 28, 30, 35, 37, 48, 51, 51, 64, 66, 75, 82, 85, 98, 99, 100, 107, 120, 120, 123, 142, 150, 153, 155, 156, 201, 202, 212, 213, 215, 220, 221, 224, 233, 239, 242, 244, 255, 256, 260, 265, 302, 306, 312, 314, 330, 336], "ζ = 1/2": [26, 26, 27, 27, 42, 42, 45, 45, 58, 58, 71, 71, 79, 79, 100, 100, 102, 102, 120, 120, 133, 133, 152, 152, 156, 156, 201, 201, 213, 213, 217, 217, 222, 222, 240, 240, 240, 240, 255, 255, 262, 262, 308, 308, 310, 310, 333, 333]}}, "density_of_states": {"bin_width_cm-1": 20, "percent_of_modes": [0, 5, 7, 6, 9, 12, 7, 7, 2, 0, 7, 13, 11, 3, 3, 7, 2]}, "mean_frequency_cm-1": 169, "mean_frequency_by_element_cm-1": {"Y": 144, "Cu": 118, "In": 50, "S": 224}, "debye_temperature_of_the_mean_frequency_K": 324, "widest_gap_cm-1": 23, "branch_groups": [{"branches": 26, "range_cm-1": [0, 177], "kinetic_energy_percent": {"Y": 36, "In": 23, "Cu": 21, "S": 20}}, {"branches": 22, "range_cm-1": [200, 341], "kinetic_energy_percent": {"S": 85, "Y": 12}}], "zero_point_energy_meV_per_atom": 31.4, "vibrational_free_energy_meV_per_atom": {"50 K": 31, "100 K": 26, "200 K": 5, "298 K": -27, "600 K": -166, "1000 K": -410}, "vibrational_entropy_J_per_K_mol_atoms": {"50 K": 5.1, "100 K": 13.1, "200 K": 26.3, "298 K": 35.3, "600 K": 52.1, "1000 K": 64.7}, "isochoric_heat_capacity_J_per_K_mol_atoms": {"50 K": 8.0, "100 K": 15.6, "200 K": 21.6, "298 K": 23.3, "600 K": 24.5, "1000 K": 24.8}, "isochoric_specific_heat_at_298_K_J_per_g_K": 0.385, "mean_on_site_force_constant_N_per_m": {"Y": 128, "Cu": 62, "In": 21, "S": 104}, "rms_displacement_along_one_axis_at_298_K_Å": {"Y": 0.087, "Cu": 0.114, "In": 0.197, "S": 0.1}, "rms_displacement_along_one_axis_at_0_K_Å": {"Y": 0.04, "Cu": 0.051, "In": 0.059, "S": 0.053}, "rms_displacement_by_axis_at_298_K_Å": {"Y": {"a": 0.079, "b": 0.092, "c": 0.09}, "Cu": {"a": 0.118, "b": 0.124, "c": 0.099}, "In": {"a": 0.166, "b": 0.156, "c": 0.254}, "S": {"a": 0.089, "b": 0.1, "c": 0.11}}}, "ground_state": {"method": "r²SCAN", "program": "dft", "energy_above_hull_meV_per_atom": 50, "magnetic_order": "none"}, "notes_on_the_results": {"notes": ["The zone's boundary is listed only where a wave doubles the cell. The softest mode there has 95% of its kinetic energy on In, and moves the atoms mostly along c. In moves furthest."]}, "run_times": {"this_property": ["r²SCAN single point, 71 runs: from 15 s (16 atoms, 192 k-points) to 90 s (32 atoms, 96 k-points) on 16 vCPUs, summing to 65 min.", "r²SCAN DFPT permittivity and Born charges with their ground state (16 atoms, 80 k-points, further k-points of its own for the field's response): 64 s on 16 vCPUs (AMD EPYC).", "phonopy, phonon spectrum and thermal properties from given force constants (16 atoms): 4 s on 4 vCPUs (AMD EPYC).", "phonopy, phonon density of states from given force constants (16 atoms): 3 s on 4 vCPUs (AMD EPYC).", "phonopy, phonon dispersion from given force constants (16 atoms): 2 s on 4 vCPUs (AMD EPYC).", "Together these used 18 vCPU-hours."]}}